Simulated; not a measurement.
{"formula": "LaVON2", "space_group": "P1", "property": "Bader charges", "method": {"name": "r²SCAN, with Bader's analysis of the density", "program": "our DFT code", "known_error": "In our tests on over 100 crystals, our DFT code's and VASP's mean charges of an element differed by 0.01 e in the median, and by about 0.3 e at most, in perchlorates, where our DFT code's match a calculation with all the electrons."}, "notes": ["Sites are numbered by element in the order of the structure's list, and are given only where an element's atoms differ by 0.05 e or more.", "A Bader charge is not an oxidation state: in a salt it's usually smaller, and in an alloy it also counts how the atoms share the space.", "Our own script averages the atoms' charges, and gives any maximum of the density on a bond between two like atoms of a non-metal or metalloid to those atoms.", "The remaining notes are on the crystal's structure and ground state.", "The gap in r²SCAN is typically 20 to 30% too narrow, by our tests."], "structure": {"cell": {"a": 5.512, "b": 5.473, "c": 9.608, "alpha": 74.09, "beta": 74.76, "gamma": 61.19}, "sites": [["La", "1a", 0, 0, 0], ["La", "1a", 0.2312, 0.2567, 0.2571], ["La", "1a", 0.4592, 0.5146, 0.5199], ["La", "1a", 0.7191, 0.7668, 0.7552], ["V", "1a", 0.0645, 0.1682, 0.6288], ["V", "1a", 0.3819, 0.3614, 0.8989], ["V", "1a", 0.6089, 0.6053, 0.147], ["V", "1a", 0.8407, 0.9005, 0.3903], ["O", "1a", 0.2598, 0.7498, 0.7289], ["O", "1a", 0.3005, 0.2148, 0.7249], ["O", "1a", 0.8347, 0.7189, 0.2123], ["O", "1a", 0.9948, 0.5006, 0.954], ["N", "1a", -0.0156, 0.4924, 0.5011], ["N", "1a", 0.306, 0.7283, 0.2637], ["N", "1a", 0.4571, 0.5292, 0.0028], ["N", "1a", 0.4993, 0.9915, 0.4647], ["N", "1a", 0.4844, 1.0218, 0.0003], ["N", "1a", 0.7856, 0.2355, 0.2286], ["N", "1a", 0.7611, 0.2556, 0.7613], ["N", "1a", 0.9554, 0.0111, 0.5071]], "relaxed_in": "r²SCAN", "starting_structure": "a calculated one from the Open Quantum Materials Database"}, "values": {"mean_charges_e": {"La": 2.06, "V": 2.04, "O": -1.28, "N": -1.41}, "charges_of_unlike_sites_e": {"V1": 2.07, "V2": 2.06, "V3": 2.04, "V4": 2.0, "O1": -1.32, "O2": -1.28, "O3": -1.27, "O4": -1.26, "N1": -1.44, "N2": -1.34, "N3": -1.42, "N4": -1.36, "N5": -1.41, "N6": -1.46, "N7": -1.44, "N8": -1.41}, "mean_basin_volumes_Å3": {"La": 17.4, "V": 6.8, "O": 11.6, "N": 12.3}}, "ground_state": {"method": "r²SCAN", "program": "our DFT code", "energy_above_hull_meV_per_atom": 20, "magnetic_order": "none"}, "run_times": {"this_property": ["Our DFT code, r²SCAN single point with Bader charges (20 atoms, 168 k-points): 30 s on 16 vCPUs (AMD EPYC)."]}}